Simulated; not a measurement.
{"formula": "TlCdFe2I8", "space_group": "P1", "property": "orbital make-up of the electronic states", "method": {"name": "r²SCAN+U+rVV10 (U = 2.5 eV on Fe), with Löwdin's projections of the states", "program": "our DFT code", "known_error": "In our tests on eleven compounds of Cr to Ni, VASP's U, which acts on other orbitals than our DFT code's, gave the d states 1 to 9 points more of the valence edge, in one made the lowest empty state another band's, and moved the d states' centre up by up to 0.4 eV and the anion's p down by up to 0.6 in the five where those were compared, while another choice of orbitals often changes a share by 10 to 60% of itself."}, "notes": ["Our DFT code projects the states on free atoms' orbitals, made orthogonal by Löwdin's method, and our own script averages over energy, so counts and shares are approximate.", "A shell's centre is the mean energy of the middle 80% of its filled states, over all its element's atoms, and its marks are the means around their 10% and 90% points. Its count includes its share of the bonds, so a formally empty shell has one too.", "In our tests against measurement (in arXiv:1505.05245 and arXiv:2007.11150), r²SCAN put the d states of Zn and Cd 1.6 to 3.2 eV too high.", "Energies are from the valence-band top, and states are counted down to −12 eV, or −17 for Tl 6s, Tl 6p, Cd 4d and I 5p. A shell may have gaps between its marks, so its centre is a mean and needn't be a level. Weight in a distant band can pull a mark far out, and the centre too.", "The U lowers the filled states of the shell that it acts on and raises the empty ones, so these figures depend on its size.", "The shares of the highest filled and the lowest empty state are means over any states that are degenerate with them. Those within 0.3 eV can differ, since a flatter band nearby can outweigh that state.", "The rest of the states lies in shells that aren't named, such as most elements' outer s, or in no orbital, as between the atoms. Most metals' empty p shells aren't projected on, so their neighbours' counts and shares take in part of that weight.", "These states are calculated without spin–orbit coupling, which would split I 5p and Tl 6p.", "The remaining notes are on the crystal's structure and ground state.", "In our tests on five chlorides and bromides, the gap in r²SCAN with a U was up to 1.5 eV too narrow.", "With spin–orbit coupling a gap in r²SCAN+U+rVV10 is usually too narrow, so it needn't be nearer the real one than the gap without.", "r²SCAN+U+rVV10 can choose the wrong magnetic order, or give one to a crystal that really has none.", "With a U, an order of the d orbitals can distort a crystal far more than it really does."], "caution": "The crystal's structure or ground state is in some doubt; see the notes after the results.", "values": {"filled_shells": {"Tl 6s": {"electrons_per_atom": 2.0, "centre_eV": -3.92, "lower_mark_eV": -4.8, "upper_mark_eV": -0.5}, "Tl 6p": {"electrons_per_atom": 0.9, "centre_eV": null, "lower_mark_eV": null, "upper_mark_eV": -0.7}, "Cd 4d": {"electrons_per_atom": 10.0, "centre_eV": -8.05, "lower_mark_eV": -8.1, "upper_mark_eV": -8.0}, "Fe 3d": {"electrons_per_atom": 6.2, "centre_eV": -4.69, "lower_mark_eV": -6.4, "upper_mark_eV": -1.0}, "I 5p": {"electrons_per_atom": 5.4, "centre_eV": -1.58, "lower_mark_eV": -3.5, "upper_mark_eV": -0.4}}, "shares_within_0.3_eV_of_the_valence_band_top_percent": {"I 5p": 82, "Fe 3d": 12, "Tl 6s": 4, "Tl 6p": 1, "the rest": 1}, "shares_within_0.3_eV_of_the_conduction_band_bottom_percent": {"Fe 3d": 66, "I 5p": 28, "Tl 6p": 1, "the rest": 5}, "shares_of_the_highest_filled_state_percent": {"I 5p": 78, "Tl 6s": 10, "Fe 3d": 10, "Tl 6p": 1, "the rest": 1}, "shares_of_the_lowest_empty_state_percent": {"Fe 3d": 68, "I 5p": 23, "Tl 6p": 1, "the rest": 8}}, "structure": {"cell": {"a": 7.124, "b": 7.134, "c": 9.966, "alpha": 85.39, "beta": 85.77, "gamma": 71.17}, "sites": [["Tl", "1a", 0, 0, 0], ["Cd", "1a", 0.018, 0.9818, 0.4721], ["Fe", "1a", 0.3742, 0.3419, 0.2634], ["Fe", "1a", 0.6207, 0.5899, 0.7122], ["I", "1a", 0.2354, 0.7105, 0.7127], ["I", "1a", 0.2557, 0.2297, 0.5048], ["I", "1a", 0.2744, 0.7435, 0.2636], ["I", "1a", 0.3143, 0.2601, 0.0242], ["I", "1a", 0.7176, 0.67, 0.9335], ["I", "1a", 0.7336, 0.2072, 0.7058], ["I", "1a", 0.7509, 0.7287, 0.4922], ["I", "1a", 0.7742, 0.2572, 0.2701]], "relaxed_in": "r²SCAN+U+rVV10 (U = 2.5 eV on Fe)", "starting_structure": "a calculated one from the Alexandria database"}, "ground_state": {"method": "r²SCAN+U+rVV10", "program": "our DFT code", "energy_above_hull_meV_per_atom": 94, "magnetic_order": "antiferromagnetic"}, "notes_on_the_results": {"notes": ["Part of Tl 6p lies far down, among the s bands, which pull its lower mark down to −12.0 eV, and can pull its centre too, which comes out at −3.56 eV, so neither is given as a value.", "The remaining notes are on the crystal's structure and ground state.", "The crystal's relaxation began in space group C2/m with 12 atoms in the primitive cell, and didn't keep that symmetry.", "The electrons with a U may settle in several states, and this is the lowest that a search found in this cell.", "The ground state's band edges weren't searched for again with spin–orbit coupling, so its gap with that may be too wide."]}, "run_times": {"this_property": ["Our DFT code, r²SCAN+U+rVV10 single point with density of states (24 atoms, 36 k-points, 225-point k-mesh for the density of states, spin-polarised): 6.5 min on 16 vCPUs (AMD EPYC)."]}}